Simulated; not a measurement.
{"fragment": "BH2", "formula": "BH2", "covered_by": "F*, 12 in the cell, or 11.9 a nm²", "face": "Rh(111)", "about": "Part of a network of reactions for the thermal atomic layer deposition of Rh on itself. The slab was cut from the crystal at rev-vdW-DF2's lattice (a = 3.811 Å), and is 6.6 Å thick, with its lowest 50% of atoms held. In rev-vdW-DF2's tests of this slab with Cl, CO and an adatom, a finer k-mesh than the energies' moved an energy of adsorption by up to 0.01 eV (0.6%), a wider cell (where the site was the same) by 0.04 eV (2.1%), and more held layers by 0.06 eV (3.0%), where the percentages are of those energies' mean size. The clean slab has no moment in rev-vdW-DF2, but r²SCAN+rVV10 has a magnetic state that is 3 meV an atom lower, which isn't used.", "method": "Plane-wave PAW DFT in our DFT code. rev-vdW-DF2 made the structures and vibrations, from starts that learned potentials proposed, and r²SCAN+rVV10, optB88-vdW and RPBE are single points on those structures. optB88-vdW is close kin to rev-vdW-DF2, so their agreement shows little. RPBE has no dispersion, so it binds large fragments too weakly, to the slab and to each other. A star marks what is adsorbed. Energies are electronic, with no zero-point energy unless they say so. PET-MAD ran with D3 dispersion. The slab is Rh64, with its lowest 32 atoms held, in a cell of 1.01 nm² by 22.5 Å, with a dipole correction. Its k-mesh is 2×2 shifted for structures and 3×3 shifted for energies, which are extrapolated from a Gaussian smearing of 0.2 eV. Each energy had a search for lower electronic states. rev-vdW-DF2's also tested for a magnet, and the other methods have spin only where it found one. In a bond or a structure the slab's atoms are marked (s) and the layer's (l), and z is from the slab's highest atom under the layer alone. Atoms count as bonded within 1.22 times the sum of their covalent radii plus 0.1 Å, and hollows of different stacking aren't told apart. Wavenumbers are with the slab held still, so by the reduced mass the stretch of a bond to one of its atoms is too low, by up to about half where that atom is much the lighter. The layer is held still too, so the stretch of a heavy atom's bond to one of its light atoms can be several times too low. The layer's copies are spectators, and whatever the equation names is added to them. Every structure has that same count, which stay whole on the slab but are arranged anew, and its energy is taken against the layer alone, as its own search arranged it, which needn't be the lowest way. What is added can squeeze the spectators into the rest of a small cell, which can cost more than on a wide face at this coverage. Only a metal atom that is added, bare or in a complex, may bond to spectators, and not if one of its ligands is their like. Any other bond to one counts as another species, and so as another step. Whether such a layer would form, or last at a process's temperature, isn't tested here.", "the_layer_alone_in_rev-vdW-DF2": {"copies_by_their_bonds": {"F to 2 Rh": 6, "F to 1 Rh": 4, "F to 3 Rh": 2}}, "known_errors": ["Against 9 binding energies of H, O and small molecules on Ru, Rh and Ir, derived from measurements, the mean absolute error was 0.33 eV (29% of the mean size) in rev-vdW-DF2, 0.49 (43%) in r²SCAN+rVV10, 0.33 (29%) in optB88-vdW and 0.29 (25%) in RPBE. In rev-vdW-DF2, all of them were too strong. RPBE's error is mostly that of NH₃ and two alkanes, which it binds too weakly or not at all. In rev-vdW-DF2, 7 differences between them of over 0.2 eV (0.61 on average) were 25% off, and 100% had the right sign. So rev-vdW-DF2 missed our pass mark (0.2 eV and 25%, with differences under 50% off and 85% right in sign). Trends between faces are barely tested. No measured case had a halogen, a precursor or a large ligand, or was on Mo or a compound.", "That check is of clean faces. Among spectators only two values were checked, water's binding among O on Ru and CO's barrier to burning among O on Rh (with 0.44 of a layer, against the measured 0.5), and the mean absolute error was 0.18 eV (20% of the mean size) in rev-vdW-DF2, 0.33 (37%) in r²SCAN+rVV10, 0.18 (21%) in optB88-vdW and 0.27 (30%) in RPBE. These are too few for a pass.", "A lower arrangement may exist. A fragment that is no step's reactant has seldom had such a start.", "Of 161 random states and tops on covered faces, a search twice as long from another seed found one lower by over 0.1 eV for 29 (18%), by 1.12 eV at most, and only a higher one for 25. It found one for 1 of the 2 that had none.", "In 14 random cases with no spin in the narrower cells, VASP's r²SCAN+rVV10 gave the saddles' heights over their two ends within 0.008 eV of this program's on average (1.0% of their mean size), and 0.04 eV at worst."], "search": "The learned potential PET-MAD relaxed 72 starts, and then 32 changes to the lowest. One more had DFT's state on the clean face, held while the spectators settled. Some were set aside, as it bonded to a spectator (30 starts); a spectator rose out of contact with the slab (20 starts). Another learned potential relaxed the lowest again. DFT relaxed 6 of the proposed structures.", "reaction": "BH3(g) → BH2* + 0.5 H2(g)", "its_energy_eV": {"covered": {"rev-vdW-DF2": -1.07, "r²SCAN+rVV10": -1.25, "optB88-vdW": -0.89, "RPBE": -0.27, "range": "0.98 eV, 113% of their mean size (0.36 eV without RPBE)", "signs": "agree"}, "clean": {"rev-vdW-DF2": -2.29, "r²SCAN+rVV10": -2.53, "optB88-vdW": -2.11, "RPBE": -1.83}}, "rise_from_the_clean_face_eV": {"rev-vdW-DF2": 1.22, "r²SCAN+rVV10": 1.28, "optB88-vdW": 1.22, "RPBE": 1.56, "range": "0.34 eV, 26% of their mean size (0.06 eV without RPBE)", "signs": "agree"}, "in_rev-vdW-DF2": {"bonded": "B to 3 Rh; H to 1 Rh", "bonded_on_the_clean_face": "B to 3 Rh; H to 1 Rh", "bonds_to_the_slab_Å": {"B1–Rh(s)": [2.09, 2.13, 2.13], "H2–Rh(s)": [1.67]}, "own_bonds_Å": {"B1–H2": 1.42, "B1–H3": 1.2}, "bader_charge_e": 0.36, "bader_charges_e": {"B1": 0.95, "H2": -0.14, "H3": -0.45}, "work_function_eV": {"the_layer_alone": 8.14, "with_it": 7.88}, "wavenumbers_cm-1": "318 319 452 511 626 637 1116 1780 2581", "to_the_nearest_spectators_Å": ["H2–F(l) 2.67", "H2–F(l) 2.67", "B1–F(l) 2.79"], "structure_Å": "B1 0.00 0.00 1.45; H2 1.22 -0.71 1.64; H3 -0.34 0.19 2.58; Rh(s) -0.07 1.59 0.02; Rh(s) 1.28 -0.74 -0.03; Rh(s) -1.41 -0.73 0.02; F(l) 2.47 -3.05 1.85; F(l) 3.88 -0.61 1.85; F(l) 0.34 2.77 1.62"}, "run_times": ["a search for a fragment's layers with the learned potential PET-MAD (88 atoms): 1,709 s on 16 vCPUs (AMD EPYC).", "anneals by molecular dynamics, and relaxations with a learned potential, and not DFT (76 atoms): 104 s on one shared H100.", "relaxations with a learned potential, and not DFT, 2 runs (76 to 79 atoms): 1 to 2 s each on one shared H100.", "rev-vdW-DF2 relaxation of a slab in our DFT code, 10 runs (76 to 79 atoms): 54 to 252 s each on 16 vCPUs (AMD EPYC, Intel Xeon).", "rev-vdW-DF2 single point on a slab in our DFT code, with a search for lower electronic states, 3 runs (76 to 79 atoms): 21 to 424 s each on 16 vCPUs (AMD EPYC, Intel Xeon).", "a search for a fragment's poses with the learned potential PET-MAD (67 atoms): 87 s on 16 vCPUs (AMD EPYC).", "a search for a fragment's poses among spectators with the learned potential PET-MAD (79 atoms): 437 s on 16 vCPUs (AMD EPYC).", "a search for spectators' places around a held fragment with the learned potential PET-MAD (79 atoms): 104 s on 16 vCPUs (Intel Xeon).", "r²SCAN+rVV10 single point on a slab in our DFT code, with a search for lower electronic states, 2 runs (76 to 79 atoms): 120 to 299 s each on 16 vCPUs (AMD EPYC, Intel Xeon).", "optB88-vdW single point on a slab in our DFT code, with a search for lower electronic states, 2 runs (76 to 79 atoms): 36 to 167 s each on 16 vCPUs (AMD EPYC, Intel Xeon).", "RPBE single point on a slab in our DFT code, with a search for lower electronic states, 2 runs (76 to 79 atoms): 35 to 138 s each on 16 vCPUs (AMD EPYC, Intel Xeon).", "rev-vdW-DF2 force constants of an adsorbate by finite differences in our DFT code (79 atoms): 359 s on 16 vCPUs (Intel Xeon)."]}